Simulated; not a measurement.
{"formula": "GaAlP2", "space_group": "R3m", "property": "point defect", "of": {"defect": "Ga on Al's site"}, "method": {"name": "r²SCAN supercell at one k-point, searched from several starting structures in PBEsol, corrected for its size, and set against HSE06's band edges", "program": "VASP 6.6.1, with our DFT code for the band edges and the permittivity, and pydefect 0.10.1 for the correction", "known_error": "This sort of defect wasn't checked systematically, but donors' levels deeper than 0.1 eV were 0.4 eV from measured ones on average, and anion vacancies' 0.6 eV; formation energies were 0.5 eV off for Schottky and Frenkel pairs, nearly all in halides, and a like calculation of neutral oxygen vacancies was 0.8 eV off."}, "notes": ["Charges from +2 to −2 were calculated, in a supercell of 48 atoms whose images lie 10.2 Å apart. There, at one mean-value k-point, away from Γ, VASP relaxed 13 defect structures with PBEsol, and then, with r²SCAN, the best at each charge that the defect held. A relaxation stops, often at its first step in the second functional, once it is predicted to gain under 4 meV more in the first or 8 meV in the second, and that gain is counted. One that runs out of steps may have up to 50 meV left. The size correction (after Kumagai and Oba) uses a static permittivity of 10.4 to 10.5 by axis.", "An electron that might trap itself beside it wasn't sought. Only the nearest neighbours are listed, so longer bonds may be left out.", "The remaining notes are on the crystal's structure and ground state.", "The gap in r²SCAN is typically 20 to 30% too narrow, by our tests."], "caution": "Some of these results are doubtful; see the notes after them.", "values": {"host_band_gap_eV": 2.26, "stable_charges": [0], "transition_levels": [], "formation_energy_with_fermi_level_at_valence_band_top_eV": {"0": -0.01}, "formation_energy_with_fermi_level_in_mid_gap_eV": -0.01, "growth_for_these_energies": {"favours_the_defect": "most", "chemical_potentials_from_elements_at_0_K_eV": {"Ga": 0.0, "Al": -0.44}, "in_equilibrium_with": ["solid GaP from the Materials Project"]}}, "structure": {"cell": {"a": 3.866, "c": 18.936}, "sites": [["Ga", "3a", 0, 0, 0], ["Al", "3a", 0, 0, 0.4997], ["P", "3a", 0, 0, 0.125], ["P", "3a", 0, 0, 0.6249]], "relaxed_in": "r²SCAN", "starting_structure": "a guess, made by putting other elements into another crystal's structure, and relaxing or resizing it with learned potentials"}, "ground_state": {"method": "r²SCAN", "program": "our DFT code", "energy_above_hull_meV_per_atom": 3, "magnetic_order": "none"}, "notes_on_the_results": {"notes": ["Aligned by the mean electrostatic potential, HSE06's valence-band top lies 0.29 eV below r²SCAN's, and its conduction-band bottom 0.09 eV above r²SCAN's, whose gap is 1.89 eV with the supercell's settings. Unless it is said below, a deep level stays put while those edges move, so its depth changes by that edge's shift.", "The defect is neutral at every Fermi level, with no level in the gap.", "At a charge of 0, it has 4 P at 2.37 Å, where Al had 4 P at 2.37 Å.", "These energies put the crystal 3 meV per atom above its competing phases of other formulas, which is within the functional's error, so it is taken as level with them, which narrows the chemical potentials' range or fixes them.", "With the Fermi level at the valence-band top, the formation energy is 1.72 eV at a charge of +2. By these runs that charge is never stable, and in a larger cell the defect may not keep it.", "When neutral it costs about nothing, so it mixes freely with the host."]}, "run_times": {"this_property": ["Our DFT code, r²SCAN single point (4 atoms, 108 k-points): 4 s on 4 vCPUs (AMD EPYC).", "Our DFT code, HSE06 single point with band energies (4 atoms, 108 k-points, bands at 1 k-point): 13 s on 16 vCPUs (AMD EPYC).", "Our DFT code, r²SCAN single point with band energies (4 atoms, 256 k-points, bands at 4 k-points): 3 s on 4 vCPUs (AMD EPYC).", "Our DFT code, r²SCAN DFPT Γ-point phonons, permittivity and Born charges with their ground state (4 atoms, 196 k-points, further k-points of its own for the field's response): 23 s on 4 vCPUs (AMD EPYC).", "pydefect, finite-size charge corrections, 13 runs: 1 to 3 s each on 4 vCPUs (AMD EPYC), summing to 26 s.", "Its runs, timed or not, include those on the perfect crystal, and any on an element, but not those behind its hull of competing phases."]}}